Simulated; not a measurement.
{"formula": "Fe9O10", "space_group": "P-1", "property": "a calculation that gave no result", "of": {"calculation": "a slab", "settings": {"faces": 3, "most_electrons": 3000, "hybrid_electrons": 1650, "states": true, "thickness": 12, "hybrid": true}, "face": "(1 2 0)"}, "method": {"name": "a slab, for the crystal as relaxed in r²SCAN+U (U = 2.5 eV on Fe)", "program": "dft"}, "notes": ["The remaining notes are on the crystal's structure and ground state.", "In our tests on oxides, the gap in r²SCAN with a U missed measured ones by 0.5 eV on average, and was about as often too wide as too narrow.", "r²SCAN+U can choose the wrong magnetic order, or give one to a crystal that really has none."], "caution": "The crystal's structure or ground state is in some doubt; see the notes after the results.", "structure": {"cell": {"a": 5.263, "b": 6.1, "c": 6.821, "alpha": 103.55, "beta": 97.33, "gamma": 107.57}, "sites": [["Fe", "1a", 0, 0, 0], ["Fe", "2i", 0.1928, 0.8909, 0.3869], ["Fe", "2i", 0.2004, 0.4022, 0.3845], ["Fe", "2i", 0.3705, 0.7906, 0.8011], ["Fe", "2i", 0.4134, 0.3057, 0.8039], ["O", "2i", 0.1101, 0.9481, 0.7036], ["O", "2i", 0.1197, 0.4406, 0.6797], ["O", "2i", 0.3197, 0.329, 0.1122], ["O", "2i", 0.3304, 0.8656, 0.0975], ["O", "2i", 0.4992, 0.2341, 0.4827]], "relaxed_in": "r²SCAN+U (U = 2.5 eV on Fe)", "starting_structure": "a calculated one from the Materials Project"}, "ground_state": {"method": "r²SCAN+U", "program": "dft", "energy_above_hull_meV_per_atom": 42, "magnetic_order": "ferrimagnetic"}, "notes_on_the_results": {"notes": ["The slab of (1 2 0) gave no values. The electrons did not reach self-consistency.", "The remaining notes are on the crystal's structure and ground state.", "The lowest calculated mixture of competing phases rests on the fitted energy of Fe, with which that metal's compounds are usually off by 0.1 eV for each of its atoms, and seldom by over 0.3. Alloys and other metal-rich compounds of Fe are left out in r²SCAN+U, and one of them might lower the mixture."]}, "run_times": {"this_calculation": ["The learned potential PET-OMat, first guess at the structure, which DFT may not use (19 atoms): 7 s on 4 vCPUs (Intel Xeon).", "The learned potential PET-OMat, screening and relaxations of candidate slabs, 4 runs: from 49 s (at most 96 atoms, 1 face) to 4.6 min (at most 96 atoms, 18 faces) on 16 vCPUs (AMD EPYC), summing to 10 min.", "r²SCAN+U relaxation in a fixed cell, 3 runs (spin-polarised): from 65 s (19 atoms, 96 k-points, 6 steps) to 17 min (152 atoms, 6 k-points, cell with vacuum, 7 steps) on 16 vCPUs (AMD EPYC), summing to 32 min.", "r²SCAN+U single point, 3 runs (spin-polarised): from 20 s (19 atoms, 96 k-points) to 6.5 min (152 atoms, 8 k-points, cell with vacuum) on 16 vCPUs (AMD EPYC), summing to 10 min.", "r²SCAN+U single point with band energies (152 atoms, 8 k-points, bands at 17 k-points, spin-polarised, cell with vacuum): 15 min on 16 vCPUs (AMD EPYC).", "r²SCAN+U single point with band energies (19 atoms, 36 k-points, bands at 1 k-point, spin-polarised): 21 s on 4 vCPUs (AMD EPYC).", "r²SCAN+U relaxation in a fixed cell, with its SCF unconverged, 3 runs (95 atoms, 6 k-points, spin-polarised, cell with vacuum): 44 to 74 min each on 16 vCPUs (AMD EPYC), summing to 2.8 h.", "r²SCAN+U relaxation in a fixed cell, with its SCF unconverged (95 atoms, 6 k-points, spin-polarised, cell with vacuum): 88 min on 32 vCPUs (AMD EPYC).", "r²SCAN+U relaxation in a fixed cell, unfinished (95 atoms, 6 k-points, spin-polarised, cell with vacuum): 5.0 h on 32 vCPUs (AMD EPYC).", "HSE06 single point with band energies (19 atoms, 36 k-points, bands at 5 k-points, spin-polarised): 94 s on 16 vCPUs (AMD EPYC).", "Together these used 270 vCPU-hours."]}}